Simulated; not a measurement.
{"subject": "Diffusion of one Ni adatom on graphene under 3% of biaxial tension", "series": ["Adatoms on graphene under 3% of biaxial tension, in which the adatom changes", "Ni adatoms on graphene, under strain, in which the biaxial strain changes"], "substrate": "The cell has C₅₀ and one adatom, in 12.64 × 12.64 Å at 60°, and is 15.5 Å high. The sheet is free-standing, with no atom held, and its unstrained r²SCAN+rVV10 lattice constant is 2.455 Å. The clean slab was relaxed in each semilocal method, also from one random shake, which found nothing lower by over 0.02 eV.", "method": {"r²SCAN+rVV10": "Plane-wave PAW in the DFT code, with a cutoff of 510 eV (the middle of a smooth one), 4 × 4 k-points centred on Γ, Gaussian smearing of 0.05 eV extrapolated to zero, and a dipole correction. Spin is collinear, with a free moment. Each site and saddle is converged to 0.03 eV/Å on DFT's own forces, and each saddle's DFT curvature along its path is negative or nearly zero, unless a doubt says otherwise. Forces had an SCF tolerance of 1e-6 eV an atom, which is looser than the default. Each energy had the default, and the program's search for lower electronic states.", "rev-vdW-DF2": "Converged in the same way at its own lattice constant (+0.4%), with a cutoff of 420 eV. Its points began at r²SCAN+rVV10's, and it had no search of its own for other sites or paths.", "PBEsol": "Converged in the same way at its own lattice constant (+0.2%), with a cutoff of 420 eV. Its points began at r²SCAN+rVV10's, and it had no search of its own for other sites or paths.", "search": "The learned potential PET-OMat-S v1.0.0 and then PET-MAD-S v1.6.0, corrected to this case's 9 r²SCAN+rVV10 points, proposed the structures. From 4 unlike places it found 1 site and traced 1 path between sites. Exchange with the surface's atoms isn't covered. Every energy here is DFT's, but which sites a saddle joins, and the stability of each point in other directions, rest on that corrected potential.", "left_out": "The energies have no zero-point or thermal part, and no spin–orbit coupling. The cell is neutral, and the surface has no defects but those named."}, "known_errors": ["Against 87 measured barriers on flat faces, mostly of metals, r²SCAN+rVV10's median error is 26% (0.08 eV), more often too high than too low, which misses our mark of 20%. Between cases that share an adatom or a substrate and differ by over 0.1 eV, it has the right order in 169 of 186 pairs, with a mean error of 47% of the mean difference. The measurements have errors too, and those of different laboratories sometimes differ severalfold. Only 9 of them aren't on metals (Ge(001), Si(001), TiO2(110), graphene), and there the median error is 31% (0.09 eV), or 26% in PBEsol.", "Against 26 measured adsorption energies of metal atoms, nearly all on metals, r²SCAN+rVV10's median error is 26% (0.53 eV; always guessing the measured median gives 15%), and it binds too strongly in 21. That misses our mark of 10%.", "A harder search from other starts, begun on another potential, was made for 10 random cases of this sort. It changed 1 of 8 barriers by over 0.03 eV (+0.03 eV), and 1 more had a value in only one of the searches. Rearranged structures are only met by chance, and it met one over 0.1 eV below the usual search's lowest in none of those cases. In one its lowest site was 0.4 eV (15%) higher.", "In 5 random cases on sheets, a wider cell changed barriers by a mean of 0.01 eV (2% of their mean size) and at most 0.02 eV, and adsorption energies by a mean of 0.03 eV (1% of their mean size) and at most 0.08 eV. In 1 case the larger cell gave no barrier."], "meanings": "An adsorption energy is from the clean slab and the free atom, and is negative where the atom binds. A barrier for hopping is the highest saddle on the lowest route that was found from the adatom's lowest site to a copy of it, less that site's energy. A structure counts as rearranged, and not as a site, if an atom of the slab has left its place, or if the adatom lies over 2 Å below where it would touch the slab from above (by covalent radii).", "doubts": ["Some of these results are doubtful; see the notes after them."], "energies_eV": {"barrier for hopping, in the easiest direction": {"r²SCAN+rVV10": 0.334, "rev-vdW-DF2": 0.266, "PBEsol": 0.457}, "adsorption energy": {"r²SCAN+rVV10": -1.539, "rev-vdW-DF2": -1.873, "PBEsol": -2.454}}, "agreement_between_methods": ["The barrier for hopping spans 0.191 eV among these 3 methods, or 54% of their mean size.", "The adsorption energy spans 0.915 eV among these 3 methods, or 47% of their mean size.", "They agree on the sign of each energy that more than one of them gives."], "rates_per_second": {"about": "At 25, 100, 250 and 400 °C, for crossing one copy of that saddle from the site that its barrier counts from, by transition-state theory with no tunnelling or recrossing. Every method takes r²SCAN+rVV10's prefactors, which treat the adatom alone, on a held slab, as a quantum harmonic oscillator. The prefactors haven't been checked against measurements, and an error of 0.1 eV in a barrier changes a rate 49-fold at 25 °C and 5.6-fold at 400 °C.", "hopping, in the easiest direction": {"prefactor": "4.0e12, 4.0e12, 4.0e12, 4.0e12 (from vibrations of 3.5, 3.5 and 7.5 THz at the site, and 2.6 and 8.7 THz across the saddle)", "r²SCAN+rVV10": "9.1e6, 1.2e8, 2.5e9, 1.3e10", "rev-vdW-DF2": "1.3e8, 1.0e9, 1.1e10, 4.1e10", "PBEsol": "7.6e4, 2.7e6, 1.6e8, 1.5e9", "fastest_over_slowest": "1.7e3, 3.8e2, 69, 27"}}, "routes_in_r²SCAN+rVV10": {"barrier for hopping, in the easiest direction": "Routes of this height span the whole plane. On the corrected potential one of them has 1 move, of 2.5 Å, and advances by (-1.3, -2.2) Å."}, "sites_and_saddles_in_r²SCAN+rVV10": {"lowest site": {"place": "a hexagon's centre", "nearest_neighbours_A": "6 C at 2.09", "height_over_the_clean_slab's_outermost_atom_A": 1.45, "most_displaced_atom_of_the_slab": "C, by 0.03 Å", "adatom's_Bader_charge_e": 0.51, "adatom's_Hirshfeld_moment_muB": 0.0, "change_in_the_work_function_eV": -0.54, "atoms_around_the_adatom_A": "Ni 0.00 0.00 0.00; C 1.28 -0.74 -1.47; C 0.00 -1.48 -1.47; C 1.28 0.74 -1.47; C -1.28 -0.74 -1.47; C 0.00 1.48 -1.47; C -1.28 0.74 -1.47; C 0.00 -2.94 -1.45; C 2.54 -1.47 -1.45; C 2.54 1.47 -1.45; C -2.55 -1.47 -1.45; C 0.00 2.94 -1.45; C -2.55 1.47 -1.45; C 1.26 -3.65 -1.45; C 2.53 -2.92 -1.45; C -1.27 -3.65 -1.45; C 3.80 -0.73 -1.45; C -2.54 -2.92 -1.45; C 3.80 0.73 -1.45; C 2.53 2.93 -1.45; C -3.80 -0.73 -1.45; C 1.26 3.66 -1.45; C -3.80 0.73 -1.45; C -2.53 2.93 -1.45; C -1.27 3.66 -1.45"}, "saddle of the hop": {"energy_over_the_lowest_site_eV": 0.334, "place": "a bond's middle", "nearest_neighbours_A": "2 C at 1.90", "height_over_the_clean_slab's_outermost_atom_A": 1.79, "most_displaced_atom_of_the_slab": "C, by 0.05 Å", "adatom's_Bader_charge_e": 0.4, "adatom's_Hirshfeld_moment_muB": 0.0, "change_in_the_work_function_eV": -0.69, "adatom's_rough_share_of_the_motion_along_the_path": 0.98, "atoms_around_the_adatom_A": "Ni 0.00 0.00 0.00; C 0.64 -0.38 -1.75; C -0.65 0.37 -1.75; C 1.91 0.37 -1.78; C -0.64 1.84 -1.78; C 0.63 -1.85 -1.78; C -1.92 -0.38 -1.78; C 0.63 2.56 -1.80; C 1.90 1.82 -1.80; C -0.64 -2.57 -1.80; C -1.91 -1.84 -1.80; C 3.17 -0.37 -1.79; C -1.90 2.56 -1.79; C 1.90 -2.57 -1.79; C -3.17 0.36 -1.79; C 3.16 -1.83 -1.79; C -3.17 1.82 -1.79"}}, "clean_surface": {"work_function_eV": {"r²SCAN+rVV10": 4.52, "rev-vdW-DF2": 4.64, "PBEsol": 4.55}}, "free_atom": {"moment_muB": {"r²SCAN+rVV10": 2.0, "rev-vdW-DF2": 2.0, "PBEsol": 2.0}}, "notes_on_the_results": {"doubts": ["For the free atom, the program warned in rev-vdW-DF2 of unfinished search."]}, "run_times": ["r²SCAN+rVV10 scan of a sheet's lattice constant in the DFT code (2 atoms): 6 s on 8 vCPUs (AMD EPYC).", "r²SCAN+rVV10 relaxation of a clean slab (50 atoms): 73 s on 16 vCPUs (AMD EPYC).", "search for sites and paths on the learned potential PET-OMat-S v1.0.0 (51 atoms): 39 s on 8 vCPUs (AMD EPYC).", "r²SCAN+rVV10 single points that steer the search in the DFT code, 3 runs (51 atoms): 12 to 19 s each on one H100.", "search for sites and paths on the learned potential PET-MAD-S v1.6.0, corrected to the DFT points so far, 3 runs (51 atoms): 53 to 102 s each on 8 vCPUs (Intel Xeon).", "r²SCAN+rVV10 points that settle a minimum, and its search for lower states, in the DFT code (51 atoms): 38 s on one H100.", "r²SCAN+rVV10 points that settle a saddle, and its search for lower states, in the DFT code (51 atoms): 39 s on one H100.", "r²SCAN+rVV10 single point of a clean slab, with the search for lower states, in the DFT code (50 atoms): 124 s on 16 vCPUs (AMD EPYC).", "r²SCAN+rVV10 states of a free atom in the DFT code (1 atoms): 150 s on 8 vCPUs (AMD EPYC).", "r²SCAN+rVV10 single points for the adatom's vibrations in the DFT code, 2 runs (51 atoms): 22 to 29 s each on one H100.", "rev-vdW-DF2 scan of a sheet's lattice constant in the DFT code (2 atoms): 8 s on 8 vCPUs (AMD EPYC).", "rev-vdW-DF2 relaxation of a clean slab, 2 runs (50 atoms): 15 to 182 s each on 16 vCPUs (AMD EPYC).", "rev-vdW-DF2 single point of a clean slab, with the search for lower states, in the DFT code (50 atoms): 50 s on 16 vCPUs (AMD EPYC).", "rev-vdW-DF2 states of a free atom in the DFT code (1 atoms): 288 s on 8 vCPUs (AMD EPYC).", "rev-vdW-DF2 points that settle a minimum, and its search for lower states, in the DFT code (51 atoms): 23 s on one H100.", "rev-vdW-DF2 points that settle a saddle, and its search for lower states, in the DFT code (51 atoms): 48 s on one H100.", "PBEsol scan of a sheet's lattice constant in the DFT code (2 atoms): 5 s on 8 vCPUs (AMD EPYC).", "PBEsol relaxation of a clean slab, 2 runs (50 atoms): 15 to 53 s each on 16 vCPUs (AMD EPYC, Intel Xeon).", "PBEsol single point of a clean slab, with the search for lower states, in the DFT code (50 atoms): 50 s on 16 vCPUs (Intel Xeon).", "PBEsol states of a free atom in the DFT code (1 atoms): 58 s on 8 vCPUs (AMD EPYC).", "PBEsol points that settle a minimum, and its search for lower states, in the DFT code (51 atoms): 34 s on one H100.", "PBEsol points that settle a saddle, and its search for lower states, in the DFT code (51 atoms): 32 s on one H100."]}